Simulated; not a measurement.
{"formula": "La2NiIr3Si4", "space_group": "P-4m2", "property": "orbital make-up of the electronic states", "method": {"name": "r²SCAN, with Löwdin's projections of the states", "program": "our DFT code", "known_error": "In our tests on 61 crystals, our DFT code and VASP agreed within 0.05 eV on a centre and 1 point on a share nine times in ten, but another choice of orbitals often changes a share by 10 to 60% of itself, and typically moves a centre by 0.1 eV, or by 0.3 for an early metal's d and 0.7 for a metal's p."}, "notes": ["Our DFT code projects the states on free atoms' orbitals, made orthogonal by Löwdin's method, and our own script averages over energy, so counts and shares are approximate.", "A shell's centre is the mean energy of the middle 80% of its filled states, over all its element's atoms, and its marks are the means around their 10% and 90% points. Its count includes its share of the bonds, so a formally empty shell has one too.", "Energies are from the Fermi level, and states are counted down to −12 eV, or −17 for La 5d and Si 3p. A shell may have gaps between its marks, so its centre is a mean and needn't be a level. Weight in a distant band can pull a mark far out, and the centre too.", "Densities of states are of both spins, and are converged to about 5%, except beside narrow peaks and in dips. Those at the Fermi level are averaged over about 0.1 eV, so beside a steep edge they take in its tail.", "The rest of the states lies in shells that aren't named, such as most elements' outer s, or in no orbital, as between the atoms. Most metals' empty p shells aren't projected on, so their neighbours' counts and shares take in part of that weight.", "The d shell of La is wide enough to take in part of the neighbours' states, so its weight in the filled states and at the Fermi level can be too high.", "The f shell of La is empty in the free atom, so its count is mixed in from other states, and its weight in the filled states and at the Fermi level depends much on the projection.", "These states are calculated without spin–orbit coupling, which would split Ir 5d."], "caution": "The crystal's structure or ground state is in some doubt; see the notes after the results.", "structure": {"cell": {"a": 4.192, "c": 9.909}, "sites": [["La", "2g", 0, 0.5, 0.2528], ["Ni", "1a", 0, 0, 0], ["Ir", "1b", 0.5, 0.5, 0], ["Ir", "2g", 0, 0.5, 0.6268], ["Si", "1c", 0.5, 0.5, 0.5], ["Si", "1d", 0, 0, 0.5], ["Si", "2g", 0, 0.5, 0.8748]], "relaxed_in": "r²SCAN", "starting_structure": "a calculated one from the Alexandria database"}, "values": {"filled_shells": {"La 5d": {"electrons_per_atom": 2.3, "centre_eV": -2.99, "lower_mark_eV": -8.2, "upper_mark_eV": -0.3}, "La 4f": {"electrons_per_atom": 0.2, "centre_eV": -2.12, "lower_mark_eV": -5.5, "upper_mark_eV": -0.2}, "Ni 3d": {"electrons_per_atom": 8.8, "centre_eV": -2.29, "lower_mark_eV": -3.7, "upper_mark_eV": -1.3}, "Ir 5d": {"electrons_per_atom": 8.1, "centre_eV": -3.25, "lower_mark_eV": -5.6, "upper_mark_eV": -1.3}, "Si 3p": {"electrons_per_atom": 2.8, "centre_eV": -3.84, "lower_mark_eV": -7.4, "upper_mark_eV": -0.6}}, "states_at_the_fermi_level_per_eV_per_atom": 0.59, "mean_states_per_eV_per_atom_in_ranges_from_the_fermi_level": {"−1.5 to 0 eV": 0.56, "−0.3 to 0 eV": 0.66, "0 to 0.3 eV": 0.54, "0 to 1.5 eV": 0.44}, "shares_at_the_fermi_level_percent": {"Si 3p": 27, "Ir 5d": 26, "La 5d": 23, "Ni 3d": 10, "La 4f": 3, "the rest": 10}, "states_at_the_fermi_level_per_eV_per_atom_of_its_element": {"La 5d": 0.68, "La 4f": 0.091, "Ni 3d": 0.6, "Ir 5d": 0.52, "Si 3p": 0.4}}, "ground_state": {"method": "r²SCAN", "program": "our DFT code", "energy_above_hull_meV_per_atom": 53, "magnetic_order": "antiferromagnetic", "kind_of_order_is_decided_in_this_method": false}, "notes_on_the_results": {"notes": ["Within 1.5 eV of the Fermi level the density of states, per eV and atom and averaged over about 0.1 eV, is highest (0.74) at −0.45 eV. Within 1.5 eV of the Fermi level it is lowest (0.28) at the upper end of that range.", "The remaining notes are on the crystal's structure and ground state.", "The magnetic order is undecided, since the lowest states are too close to rank with confidence. DFT often gives a metal weak moments that the real one lacks, so this one's may not be real."]}, "run_times": {"this_property": ["Our DFT code, r²SCAN single point with density of states (20 atoms, 243 k-points, 1,024-point k-mesh for the density of states, spin-polarised): 2.5 min on 16 vCPUs (AMD EPYC)."]}}